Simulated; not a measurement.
{"film": "amorphous In–Zn oxide (In:Zn = 2:1)", "defect": "one added H", "method": "Plane-wave PAW DFT in VASP 6.6.1, with the potentials In_d, Ga_d_GW, Zn, O and H, at 450 eV, in a periodic amorphous cell of about 72 metal atoms, made self-consistent at the one k-point (¼, ¼, ¼). Each run begins with a rough one in PBEsol, which in a charged cell gives a BRMIX warning, as it starts from neutral atoms. Every run is a single point at a structure that r²SCAN relaxed in our DFT code, in a cell that a learned potential had quenched. A defect's structure is a minimum from a search about one site. It needn't be the lowest there, nor its charge the stable one. The cell has one defect for about 100 O, and a uniform background cancels any charge. Its O are matched to the perfect film's by the least movement, which also names any vacant site, and a distance from the defect is from the nearest of that site and its H. r²SCAN and LAK are meta-GGAs, and HSE06 is a screened hybrid. A shift is a core electron's binding energy, as XPS sees it, less its element's mean in the perfect cell. An initial-state shift has no hole, and is that of the depth of r²SCAN's 1s level, for the metals too. A shift with the hole comes from the cost in total energy of taking an electron from one atom's O 1s, In 3d, Ga 2p or Zn 2p shell and out of the cell, while the valence electrons relax, without spin, and the atoms and the other core electrons are held. That cost less the 1s level's depth is set against its mean over eight O, or two atoms of that metal, drawn at random from the perfect cell, and the difference is added to the initial-state shift. A defect's cell is aligned with the perfect one on the levels of the half of the atoms that lie furthest from the defect. The atoms described are any hydroxyl's O, the nearest metal to any H on metal and, where electrons are trapped, the nearby metal or pair of metals whose spheres gain most s electrons in r²SCAN. Beside an H, those must also match the metals that hold the electrons in our DFT code. If that leaves no O or no metal, the most changed one is added, which is that within 4 Å whose 1s level the defect moves most, up or down. In, Ga and Zn count as bonded to O within 2.65, 2.35 and 2.5 Å, and to H within 2.45, 2.2 and 2.25, and H to O within 1.3.", "film's_making": "The film is modelled by 8 cubic, periodic and stoichiometric cells of 168 atoms, with no surface and no hydrogen of their own. A learned potential cooled each from a melt, at 30 K/ps from 1,900 to 700 K, at no pressure. Most compositions were cooled more slowly, but those like this one then tend to crystallise. r²SCAN relaxed the cells to zero pressure, though a cube keeps a shear stress of about 1 GPa, and aged them: it put a vacancy (neutral, and +2) or a proton at each O, or a hydride beside each metal atom, relaxed, undid that and relaxed again, and kept any form that was over 0.04 eV lower with no O–O or metal–metal bond. A wider search can still find lower ones. A sputtered or ALD film isn't made so, and its structure may differ.", "known_errors": "An initial-state shift can have the wrong sign beside a defect: in our first 450 or so defects, r²SCAN's hole added 0.4 to 1.0 eV at a hydroxyl, and took 0.3 to 1.0 eV from a metal with trapped electrons, 0.2 ± 0.1 from a hydride's metal and 0.1 ± 0.2 from an O beside a vacancy. Beside a charged defect that was alone, with no free carriers, the shifts would be roughly 0.2 eV higher for each positive charge and lower for each negative one, which can be 100% of them, and that isn't added. The few drawn atoms leave the zero of the shifts with a hole unsure by about 0.04 eV, or 8% of a shift of 0.5 eV. In five defects' cells, a cutoff of 600 eV or four k-points moved r²SCAN's shifts by at most 0.01 eV, or 2% of their mean size. Between gases, such shifts were within about 5% of those of PySCF with all electrons, though each metal had only two or three gases. No larger cell was tried, and no second code has repeated a film.", "lab_check": "Against hydroxyls' measured O 1s shifts in eight crystalline hydroxides and oxyhydroxides, r²SCAN's were 14% (0.16 eV) off on average, mostly too small, which passes our bar of 25%. LAK's and HSE06's were 12% off. In amorphous InGaZnO₄, ZnGa₂O₄ and ZnAl₂O₄, seven separations of O 1s from a metal's line, less the same in that metal's own oxide, were 92% (0.23 eV) off in r²SCAN, which misses that bar, though the sources themselves scatter by 0.1 to 0.3 eV. The shifts of metal–metal bonds in GaSe and InSe had the right sign and were 33% too small, but are too few for a test. No shift at a vacancy or a hydride was checked.", "series": "XPS shifts: added H atoms in amorphous In–Zn oxide (In:Zn = 2:1)", "cell": {"name": "cell 4, site 82", "atoms_with_no_defect": "In48 Zn24 O96", "side_Å": 13.02, "film's_density_g/cm³": 6.48}, "charge": "+1", "hydrogen_is": "a hydroxyl", "atoms_within_4_Å_of_the_defect_or_described_below,_by_their_numbers_in_this_cell,_xyz_in_Å": "H 168: 0.00 0.00 0.00; O 74: 0.98 0.12 -0.21; O 130: -1.58 -0.24 0.20; In 41: -1.07 -2.32 0.33; In 31: 1.53 2.21 0.15; O 82: -0.60 2.65 0.26; In 28: 1.47 -0.02 -2.40; O 83: -0.70 0.04 -2.76; In 18: -2.27 0.87 -1.52; O 129: 1.16 -2.74 -0.11; In 0: 2.76 -1.10 0.33; In 12: -2.16 1.49 1.49; O 162: -0.90 0.58 2.98; O 147: 2.24 -1.21 2.40; O 87: -0.24 -2.78 2.16; O 121: 2.42 1.83 -1.81; O 105: -1.84 -2.63 -1.53; O 99: 1.54 2.31 2.32; In 34: 0.26 -1.24 3.45; O 114: 3.55 0.96 0.63; O 75: 3.32 -0.85 -1.67; Zn 52: 2.46 0.66 2.94; O 149: 1.05 -2.21 -3.05", "atoms": [{"line": "O 1s of atom 74", "is": "a hydroxyl's O", "neighbours_(and_how_many_O_each_metal_has)": "In at 2.19 Å (6 O), In at 2.22 Å (6 O), In at 2.25 Å (6 O); H at 1.012 Å", "from_the_defect_Å": 1.01, "in_the_perfect_film": "In at 2.17 Å (5 O), In at 2.18 Å (6 O), In at 2.20 Å (6 O), In at 2.26 Å (6 O)", "moved_from_there_Å": 0.23, "initial-state_shift_in_r²SCAN_eV": 0.59, "of_which_the_change_from_the_perfect_film_eV": 0.61, "shift_with_the_hole_eV": {"r²SCAN": 1.22, "LAK": 1.35, "HSE06": 1.23}}, {"line": "In 3d of atom 41", "is": "the most changed metal within 4 Å", "neighbours": "O at 2.04, 2.05, 2.15, 2.31 and 2.34 Å; nearest metal In at 3.32 Å", "from_the_defect_Å": 2.58, "in_the_perfect_film": "O at 2.08, 2.10, 2.12, 2.17 and 2.33 Å; nearest metal In at 3.38 Å", "moved_from_there_Å": 0.89, "initial-state_shift_in_r²SCAN_eV": 0.56, "of_which_the_change_from_the_perfect_film_eV": 0.44, "shift_with_the_hole_eV": {"r²SCAN": 0.42, "LAK": 0.43, "HSE06": 0.5}}], "other_atoms_within_4_Å": {"columns": "the atom (and its neighbours), its distance from the defect in Å, its initial-state shift in r²SCAN, and the change in that from the perfect film, in eV", "rows": ["O 130 (In3) 1.61 -0.06 0.17", "In 31 (6 O) 2.69 0.07 -0.04", "O 82 (In2Zn2) 2.73 -0.15 -0.02", "In 28 (6 O) 2.82 -0.05 0.09", "O 83 (In3Zn) 2.84 0.08 0.04", "In 18 (5 O, was 4 O) 2.87 0.32 0.03", "O 129 (In4) 2.98 0.64 0.14", "In 0 (6 O) 2.99 -0.14 0.22", "In 12 (6 O) 3.02 -0.03 0.14", "O 162 (In4) 3.17 -0.09 0.12", "O 147 (In3Zn) 3.50 0.62 0.18", "O 87 (In4) 3.53 0.40 0.16", "O 121 (In4) 3.53 -0.35 -0.13", "O 105 (In4, was In3) 3.56 0.07 0.28", "O 99 (In3Zn) 3.62 0.16 0.06", "In 34 (6 O) 3.67 0.20 0.03", "O 114 (In4, was In4Zn) 3.73 0.02 0.12", "O 75 (In4) 3.81 0.06 -0.16", "Zn 52 (4 O, was 5 O) 3.89 0.34 0.12", "O 149 (In4) 3.91 0.39 -0.06"]}, "initial-state_shifts_in_r²SCAN_of_the_cell's_95_O_other_than_a_hydroxyl's": {"mean_change_from_the_perfect_film_of_the_13_within_4_Å_eV": 0.07, "greatest_eV": {"here": 0.64, "at_the_same_sites_in_the_perfect_film": 0.6}, "number_over_+0.8_eV": {"here": 0, "at_the_same_sites_in_the_perfect_film": 0}}, "rough_addition_to_the_shifts_beside_the_defect_if_it_were_alone,_with_no_background_or_free_carriers,_as_a_point_charge_in_the_film's_calculated_static_permittivity_eV": 0.18, "mean_seconds_for_one_hole_on_16_vCPUs,_with_the_last_two_starting_from_r²SCAN's_orbitals": {"the start in PBEsol": 234, "r²SCAN": 372, "LAK": 463, "HSE06": 2195}, "run_times": ["r²SCAN ground state, with core levels and field gradients, in VASP, 2 runs (168 to 169 atoms): 417 to 707 s each on 16 vCPUs (AMD EPYC).", "single points with a core hole in r²SCAN, then LAK, then HSE06, in VASP, 2 runs (169 atoms): 2,841 to 3,690 s each on 16 vCPUs (AMD EPYC, Intel Xeon).", "LAK ground state, with core levels and field gradients, in VASP (169 atoms): 772 s on 16 vCPUs (AMD EPYC).", "HSE06 ground state, with core levels and field gradients, in VASP (169 atoms): 1,929 s on 16 vCPUs (Intel Xeon)."]}